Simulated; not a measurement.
{"formula": "BaSr3Si2", "space_group": "Pmc2_1", "property": "lattice thermal conductivity", "of": {"temperature_K": 600}, "method": {"name": "the phonons' Boltzmann equation with three-phonon, four-phonon and isotope scattering, and wave-like tunnelling between branches, on forces from r²SCAN", "program": "The DFT code, phono3py 4.13 and FourPhonon 1.3, with our own scripts for the force constants", "known_error": "In our test of r²SCAN near 300 K on 7 crystals with such strongly damped phonons, it was typically a factor of 1.4 from the measured value, and mostly too low."}, "notes": ["Ba and Sr are ordered here on sites with like surroundings, over which a real sample may mix them at random. The conductivity is the ordered model's. Scattering by disorder is left out, so the disordered alloy's may be several times lower, above all where it mixes unlike masses.", "The conductivity is a mean over directions, for the perfect lattice as it is at 0 K, whether or not that survives to this temperature.", "The force constants were fitted to the forces in 118 randomly displaced supercells, with Born charges found by perturbation theory with r²SCAN.", "The strongest bonds set the cubic forces' share, which says little of a loosely held atom.", "The carriers' medians are weighted by the heat that each mode carries, and that of the free path needn't be the product of the other two. These medians follow whichever modes still carry the heat, so more scattering can raise them.", "Branches are counted from the lowest at each wavevector.", "The phonons' mesh has 637 wavevectors, and a listed mode's share of the heat is that of all its equivalent wavevectors together. The modes nearest Γ also stand for the longer waves that the mesh misses, so their shares, and those of the lowest frequencies, depend on the mesh. The four-phonon rates are sampled at random, so the lifetime and share of a mode that is scattered mostly that way can be far off.", "Tunnelling between branches is in the conductivity, and is left out of the shares of the heat and of the medians.", "An element's sites are numbered in the order in which the structure lists them.", "Wavevectors q are in the reciprocal axes of the conventional cell."], "caution": "Some of these results are doubtful; see the notes after them.", "values": {"conductivity_W_per_m_K": 0.59, "conductivity_by_axis_W_per_m_K": {"a": 0.62, "b": 0.59, "c": 0.55}, "isotopically_pure_conductivity_W_per_m_K": 0.59, "conductivity_in_100_nm_grains_W_per_m_K": 0.53, "conductivity_by_axis_within_one_100_nm_grain_W_per_m_K": {"a": 0.56, "b": 0.52, "c": 0.5}, "frequency_below_which_heat_is_carried_in_100_nm_grains_cm-1": {"50%": 38, "90%": 121}, "percent_of_heat_by_the_lowest_three_branches_in_100_nm_grains": 59, "lattice_thermal_diffusivity_mm2_per_s": 0.5, "isochoric_heat_capacity_MJ_per_m3_K": 1.18, "heat_carriers": {"median_free_path_nm": 7.0, "median_speed_km_per_s": 1.8, "median_lifetime_ps": 3.7, "percent_of_heat_capacity_that_carries_half_the_heat": 0.98}, "frequency_below_which_heat_is_carried_cm-1": {"50%": 34, "90%": 115}, "percent_of_heat_by_frequency_cm-1": {"0 to 20": 28, "20 to 40": 31, "40 to 60": 13, "60 to 80": 7, "80 to 100": 6, "100 to 120": 5, "120 to 140": 5, "over 140": 4}, "percent_of_heat_by_branch": {"1": 19, "2": 20, "3": 26, "4": 3, "5": 3, "6": 2, "7 to 36": 28}, "modes_that_carry_the_most_heat": [{"branch": 3, "at": "q = (0, 1/7, 0)", "equivalent_wavevectors": 2, "frequency_cm-1": 19, "speed_km_per_s": 3.7, "lifetime_ps": 23, "percent_of_heat": 4.1}, {"branch": 3, "at": "q = (1/13, 0, 0)", "equivalent_wavevectors": 2, "frequency_cm-1": 19, "speed_km_per_s": 3.7, "lifetime_ps": 22, "percent_of_heat": 3.9}, {"branch": 3, "at": "q = (0, 1/7, 1/7)", "equivalent_wavevectors": 4, "frequency_cm-1": 28, "speed_km_per_s": 3.5, "lifetime_ps": 9.8, "percent_of_heat": 2.9}, {"branch": 3, "at": "q = (0, 0, 1/7)", "equivalent_wavevectors": 2, "frequency_cm-1": 20, "speed_km_per_s": 3.4, "lifetime_ps": 12, "percent_of_heat": 2.2}, {"branch": 3, "at": "q = (1/13, 1/7, 1/7)", "equivalent_wavevectors": 8, "frequency_cm-1": 34, "speed_km_per_s": 3.4, "lifetime_ps": 4.3, "percent_of_heat": 2.1}, {"branch": 3, "at": "q = (1/13, 1/7, 0)", "equivalent_wavevectors": 4, "frequency_cm-1": 26, "speed_km_per_s": 3.6, "lifetime_ps": 7.2, "percent_of_heat": 2.1}, {"branch": 2, "at": "q = (0, 1/7, 0)", "equivalent_wavevectors": 2, "frequency_cm-1": 11, "speed_km_per_s": 2.2, "lifetime_ps": 32, "percent_of_heat": 1.9}, {"branch": 3, "at": "q = (1/13, 0, 1/7)", "equivalent_wavevectors": 4, "frequency_cm-1": 29, "speed_km_per_s": 3.8, "lifetime_ps": 5.3, "percent_of_heat": 1.9}], "heat_capacity_weighted_anharmonic_linewidth_percent_of_frequency": 5.6, "cubic_forces_at_classical_thermal_displacements_percent_of_harmonic": 26, "four_phonon_percent_of_heat_carrying_phonons_scattering": 21, "tunnelling_percent_of_conductivity": 30}, "structure": {"cell": {"a": 5.198, "b": 9.618, "c": 8.353}, "sites": [["Ba", "2a", 0, 0.0756, 0], ["Sr", "2a", 0, 0.3314, 0.3726], ["Sr", "2b", 0.5, 0.174, 0.6678], ["Sr", "2b", 0.5, 0.4254, 0.0439], ["Si", "2a", 0, 0.3547, 0.7589], ["Si", "2b", 0.5, 0.1516, 0.2786]], "relaxed_in": "r²SCAN", "starting_structure": "a calculated one from the Alexandria database"}, "ground_state": {"method": "r²SCAN", "program": "dft", "energy_above_hull_meV_per_atom": 4, "magnetic_order": "none"}, "notes_on_the_results": {"notes": ["The conductivity would be 22% higher without four-phonon scattering, and unchanged in the relaxation-time approximation.", "Our own correction for the longest sound waves, which phono3py's mesh samples poorly, gives 10% of the conductivity.", "The grains' walls are taken to scatter every phonon. The conductivity in grains includes 0.18 W/(m K) of tunnelling, which was calculated again with the walls' scattering added to the modes' widths. The values by axis within one grain include tunnelling.", "Tunnelling isn't calculated again for the mean values without four-phonon scattering and with one isotope of each element, but is held at 0.18 W/(m K).", "By the fitted force constants, the lowest optical mode at Γ is 52 cm⁻¹, moving the atoms mostly along a, with 73% of its kinetic energy on Ba and 22% on Sr (18% on Sr3); and the lowest mode of the waves that double the cell, at q = (0, 1/2, 0), is 31 cm⁻¹, moving the atoms mostly along a, with 54% of its kinetic energy on Ba and 36% on Sr (24% on Sr2). Under 40 cm⁻¹ the fit can be off by tens of cm⁻¹, and can hide a weak instability. A mode can be low because its atoms are heavy, so these shares needn't show which atom is held most loosely.", "At 600 K its phonons are strongly damped. Heat then also shifts their frequencies, which is left out, and can change the value by a third or more.", "A separate calculation of its harmonic spectrum, by frozen waves, found no imaginary mode at its own wavevectors.", "The remaining notes are on the crystal's structure and ground state.", "In r²SCAN, a gap as narrow as this crystal's is often half the real one, or less."]}, "run_times": {"this_property": ["Drawing of randomly displaced supercells: 2 s on 4 vCPUs (AMD EPYC).", "r²SCAN single point, 122 runs: from 16 s (48 atoms, 18 k-points) to 80 s (60 atoms, 32 k-points) on 16 vCPUs (AMD EPYC), summing to 64 min.", "r²SCAN DFPT permittivity and Born charges with their ground state (12 atoms, 90 k-points, further k-points of its own for the field's response): 90 s on 16 vCPUs (AMD EPYC).", "phono3py and FourPhonon, phonon Boltzmann transport with three-phonon scattering and randomly sampled four-phonon processes, after a fit of force constants to given forces (12 atoms, 637 three-phonon q-points): 5.3 min on 16 vCPUs (AMD EPYC).", "Together these used 19 vCPU-hours."]}}